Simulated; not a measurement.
{"formula": "LuFeO3", "space_group": "Pnma", "property": "relaxed structure and ground state", "method": {"name": "BLYP", "program": "dft", "in_general": "The crystal is relaxed with density functional theory in a plane-wave PAW code, using BLYP, a GGA functional, with spin. DFT starts from a learned potential's guess (PET-MAD or PET-OMat) where that lies near the starting structure, and from the starting structure too where the guess goes far. A few collinear magnetic orders are tried wherever a moment survives, and the relaxation keeps the starting symmetry unless such an order lowers it. All this is at 0 K, for perfectly ordered crystals, without zero-point energy, spin–orbit coupling, a Hubbard U or long-range dispersion forces."}, "structure": {"cell": {"a": 5.639, "b": 7.753, "c": 5.269}, "sites": [["Lu", "4c", 0.0729, 0.25, 0.4767], ["Fe", "4a", 0, 0, 0], ["O", "4c", 0.4504, 0.25, 0.6273], ["O", "8d", 0.1923, 0.565, 0.693]], "relaxed_in": "BLYP", "starting_structure": "a measured one from the Crystallography Open Database", "before_relaxation": {"space_group": "Pnma", "cell": {"a": 5.547, "b": 7.565, "c": 5.213}, "sites": [["Lu", "4c", 0.0715, 0.25, 0.48], ["Fe", "4a", 0, 0, 0], ["O", "4c", 0.4539, 0.25, 0.6199], ["O", "8d", 0.1929, 0.5621, 0.6893]]}}, "values": {"volume_Å3_per_atom": 11.52, "density_g_per_cm3": 8.04, "formation_energy_eV_per_atom": -2.487, "band_gap_eV": 0.54, "least_direct_gap_eV": 0.54, "magnetic_order": "antiferromagnetic", "net_spin_moment_μB_per_formula_unit": 0.0, "largest_atomic_spin_moment_μB": 3.53}, "measured": ["Measured at an unlisted temperature: a = 5.547 Å, b = 7.565 Å and c = 5.213 Å (Marezio et al., Acta Crystallographica B 26, 2008, 1970; COD 2107090). The relaxed volume is 5.3% larger. In the measured cell, the relaxed fractional coordinates put every atom within 0.05 Å of its measured place."], "notes_on_the_results": {"notes": ["Relaxed LuFeO₃: space group Pnma, 20 atoms in the primitive cell, 11.52 Å³ per atom, 8.04 g/cm³", "Neighbours: Lu has 8 O (6 at 2.20 to 2.46 and 2 at 2.78 Å) [1 more O at 3.26 Å]. Fe has 6 O (2 at 2.01 and 4 at 2.07 Å) [FeO₆ octahedron]. O1 has 2 Fe at 2.07 Å and 2 Lu at 2.20 and 2.27 Å. O2 has 2 Fe at 2.01 and 2.07 Å and 3 Lu (1 at 2.26, 1 at 2.46 and 1 at 2.78 Å). The shortest Lu–Fe distance is 3.09 Å, Lu–Lu 3.70 Å and Fe–Fe 3.86 Å.", "Formation energy: −2.487 eV per atom, from hcp Lu (space group P6_3/mmc), ferromagnetic bcc Fe (space group Im-3m) and O₂ molecules.", "Magnetism: antiferromagnetic, with no net moment. Spins are opposed in all of the Fe–Fe pairs at 3.86 Å and in all at 3.88 Å. The spins form alternating (110) layers, 2.3 Å apart. The pairs that O bridges at over 140° are Fe–O–Fe at 3.86 Å (142°), all opposed. The moments within atomic spheres, whose radii are about 0.4 of each atom's shortest bond and so grow with it, are Fe ±3.53 μB.", "This is the lowest state found from 30 collinear starts. On one structure close to the final one, rougher runs with fewer k-points give the states these energies in meV per Fe, by the share of Fe–Fe pairs that are opposed: this order (all at 3.86 Å and all at 3.88 Å), −250; all at 3.86 Å and none at 3.88 Å, −170; half at 3.86 Å and all at 3.88 Å, −145; half at 3.86 Å and none at 3.88 Å, −77; parallel, 0. With each relaxed and with the full k-points, this state lies 188 meV per Fe below parallel spins. The list leaves out further states, from −61 up. In the list, the states at −170, −145, −77 and 0 are metals.", "Band gap (BLYP): 0.54 eV, direct, at the zone-boundary point k = (0, 0.5, 0.5). Here k is in the reciprocal axes of the conventional cell."]}, "run_times": {"this_calculation": ["BLYP single point, 20 runs (20 atoms): from 11 s (36 k-points, spin-polarised) to 28 s (90 k-points, spin-polarised, light settings) on 4 vCPUs, summing to 6.5 min.", "BLYP single point, 19 runs (spin-polarised): from 12 s (20 atoms, 90 k-points, light settings) to 96 s (40 atoms, 48 k-points, light settings) on 16 vCPUs (AMD EPYC), summing to 8.7 min.", "BLYP relaxation, 4 runs (spin-polarised): from 27 s (20 atoms, 180 k-points, 12 steps) to 2.6 min (40 atoms, 100 k-points, 11 steps) on 16 vCPUs (AMD EPYC), summing to 4.4 min.", "BLYP single point with band energies, 2 runs (20 atoms, 180 k-points, spin-polarised): 11 s (bands at 23 k-points) and 23 s (bands at 165 k-points) on 16 vCPUs (AMD EPYC).", "Together these used 4.1 vCPU-hours."]}}